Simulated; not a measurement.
{"formula": "MgMnNi4", "space_group": "F-43m", "property": "magnetic moments under pressure", "method": {"name": "r²SCAN, from cells of slightly less and more volume with the shape and atoms relaxed, at 0 K", "program": "dft", "known_error": "In our tests of r²SCAN on three strongly magnetic metals, the net moment's fall with pressure was within 12% of the measured one in two of them, but three times too small in YFe₂, and in 29 crystals whose d ln m/d ln V was 1 or more, another meta-GGA found no magnetic order in half, and typically differed by a factor of two in the rest."}, "notes": ["The remaining notes are on the crystal's structure and ground state.", "r²SCAN can give a metal moments that are too large, or that the real one lacks, and can choose the wrong order."], "values": {"log_moment_slope_with_log_volume": 0.46, "hydrostatic_bulk_modulus_GPa": 151}, "structure": {"cell": {"a": 6.675}, "sites": [["Mg", "4a", 0, 0, 0], ["Mn", "4c", 0.25, 0.25, 0.25], ["Ni", "16e", 0.625, 0.625, 0.625]], "relaxed_in": "r²SCAN", "starting_structure": "a calculated one from the Alexandria database"}, "ground_state": {"method": "r²SCAN", "program": "dft", "energy_above_hull_meV_per_atom": 36, "magnetic_order": "ferromagnetic"}, "notes_on_the_results": {"notes": ["With 2% less and more volume (steps of 0.02 in ln V), and the shape and atoms relaxed, in the same magnetic order, the pressure changes by +3.16 and −2.89 GPa, which is a bulk modulus of 151 GPa.", "The integral of the spin density's size, which is 1.16 μB per atom, changes by −0.94% when squeezed and by +0.91% when stretched, so d ln m/d ln V is 0.46. The net moment changes by −0.048 and +0.044 μB per formula unit."]}, "run_times": {"this_property": ["r²SCAN relaxation in a fixed cell, 3 runs (6 atoms, 11×11×11 k-mesh, spin-polarised): from 6 s (1 step) to 19 s (2 steps) on 16 vCPUs, summing to 36 s."]}}